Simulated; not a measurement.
{"formula": "MnVO4", "space_group": "Imma", "property": "magnetic ground state among collinear orders", "method": {"name": "r²SCAN+U (U = 1.7 eV on Mn and 1 eV on V)", "program": "dft", "known_error": "On oxides and halides with a U in our tests, it told rightly whether a magnet has a net moment or is an antiferromagnet in 158 of 184, missed measured ordered moments by 0.3 μB on average, and gave an order to 10 of 11 that really have none. Its competing phases and elements may have used one too. Put on one zero, their energies agreed within 0.13 meV per atom in nine of ten, but about one magnetic run in fifty ended in another state."}, "notes": ["The moments are spins alone, and a site's is that within a sphere whose radius is about 0.4 of its atom's shortest bond.", "In our tests on oxides, the gap in r²SCAN with a U missed measured ones by 0.5 eV on average, and was about as often too wide as too narrow."], "caution": "Some of these results are doubtful; see the notes after them.", "structure": {"cell": {"a": 5.784, "b": 6.201, "c": 7.059}, "sites": [["Mn", "4c", 0.25, 0.25, 0.25], ["V", "4e", 0, 0.25, 0.7086], ["O", "8h", 0, 0.0487, 0.2395], ["O", "8i", 0.2338, 0.25, 0.5681]], "relaxed_in": "r²SCAN+U (U = 1.7 eV on Mn and 1 eV on V)", "starting_structure": "a calculated one from the Materials Project"}, "values": {"magnetic_order": "antiferromagnetic", "kind_of_order_is_decided_in_this_method": true, "net_moment_μB_per_formula_unit": 0.0, "site_moments_μB": {"Mn": [3.28, -3.28]}, "list_of_orders": [{"order": "the ground state's order (spins opposed in all of the Mn–Mn pairs at 2.90 Å, half at 4.70 Å and all at 6.20 Å)", "energy_meV_per_magnetic_atom": -36}, {"order": "spins opposed in all of the Mn–Mn pairs at 2.90 Å, none at 4.70 Å and none at 6.20 Å", "energy_meV_per_magnetic_atom": -35}, {"order": "spins opposed in all of the Mn–Mn pairs at 2.90 Å, all at 4.70 Å and none at 6.20 Å", "energy_meV_per_magnetic_atom": -35}, {"order": "spins opposed in half of the Mn–Mn pairs at 2.90 Å, half at 4.70 Å and none at 6.20 Å", "energy_meV_per_magnetic_atom": -19.0}, {"order": "parallel spins", "energy_meV_per_magnetic_atom": 0}]}, "ground_state": {"method": "r²SCAN+U", "program": "dft", "energy_above_hull_meV_per_atom": 5}, "notes_on_the_results": {"notes": ["By their coarse meshes of k-points, the list's energies can be several meV off.", "Spins are opposed in all of the Mn–Mn pairs at 2.89 Å.", "This is the lowest state found from ten collinear starts. The list's distances and energies, per Mn, are from rougher runs with fewer k-points, on the structure relaxed from parallel spins. With the two compared states relaxed and with the full k-points, this state lies 36 meV per Mn below parallel spins. The list leaves out further states, from −18.8 up.", "The electrons with a U may settle in several states, and this is the lowest that a search found in this cell."]}}